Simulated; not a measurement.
{"material": "amorphous Si₀.₆Hf₀.₄O₂ on 4H-SiC", "family": "amorphous insulators on GaN and silicon carbide", "design": {"channel": "4H-SiC", "host": "Si", "guest": "Hf", "share": 0.4, "nitrogen": 0}, "what": "one periodic stack of amorphous Si₀.₆Hf₀.₄O₂ and 4H-SiC(0001), with two interfaces", "formula": "Hf14C120H24O82Si141", "method": "Quenched from the melt with the learned potential PET-MAD, and partly relaxed in r²SCAN with the channel's inner planes held. The barriers use this stack's line-up, HSE06 edges for the channel, and dielectric-dependent PBE0 edges for the vibrating glass. The channel is two mirrored halves, whose backs are capped with hydrogen and face each other across a gap.", "check_against_measurements": {"summary": "Barriers for holes were compared with 18 photoemission values from three groups, mostly of simple oxides on GaN. A change of insulator within one group's values was 0.63 eV off, against 1.03 eV for predicting no change, but among the metal oxides alone it was hardly better than predicting no change. Barriers for electrons failed the same check (1.6 eV off, no better than no change), and oxynitrides, the interface's own dipole and the other properties are unchecked.", "properties": {"barrier for holes": {"bar": "missed, with an error in a change of 0.63 eV, where 0.5 was allowed and predicting no change gives 1.03", "least_change_taken_as_resolved": "0.65 eV"}}, "failed": {"barrier for electrons": "an error in a change of 1.63 eV, against a bar of 0.50 and 1.60 for predicting no change"}}, "known_limit": "Against 12 measured cases on GaN and SiC, ten of this method's conduction edges were within about 0.8 eV, as often high as low. MgO's was about 3 eV too low, and that of an oxide of Al and Ti 1.5 eV too high. So a change in the barrier for electrons between insulators was no better than predicting none.", "caveats": ["By our own rule, a cell is partly crystallised if its cations' strongest Bragg peak is over half a perfect crystal's. Glassy ones have 0.15 to 0.4 of it, and some lie between.", "The hybrid's gaps of these glasses can miss those of real films by about 2 eV either way. Silica's is 9.9 eV against a measured 8.9 (Afanas'ev and Stesmans, 2000), and MgO's barriers on GaN are 2.3 eV for holes and 0.1 for electrons, against a measured 1.2 and 2.8 (Supardan and colleagues, 2019)."], "against_photoemission": "This very pair wasn't compared. In the check's SiO₂ on 4H-SiC, the insulator's conduction edge over the channel's valence edge is 0.13 eV above one group's measured value, and the barrier for holes is 0.88 eV above one group's measured value. This design may miss by another amount.", "quench_ps": 13.8, "partly_crystallised": false, "strongest_bragg_peak_of_the_cations": 0.21, "barriers_ev": {"electrons": 1.69, "holes": 3.153}, "r2scan_gap_at_one_k_point_ev": 3.12, "largest_force_left_ev_angstrom": 0.124, "structure_from_learned_potential": {"lattice_angstrom": [[9.228, 5.328, 0.0], [-9.228, 5.328, 0.0], [0.0, 0.0, 46.307]], "sites_fractional": [["Si", 0.998, 0.5035, 0.5914], ["Si", 0.1663, 0.8327, 0.5914], ["Si", 0.0065, 0.0055, 0.5921], ["Si", 0.1628, 0.3387, 0.5937], ["Si", 0.3336, 0.6693, 0.5897], ["Si", 0.3339, 0.1691, 0.5911], ["Si", 0.4962, 0.4977, 0.5921], ["Si", 0.6631, 0.8355, 0.5935], ["Si", 0.5045, 0.002, 0.5932], ["Si", 0.6655, 0.3364, 0.5897], ["Si", 0.8286, 0.6708, 0.5941], ["Si", 0.8319, 0.1684, 0.5904], ["C", 0.165, 0.6669, 0.5773], ["C", 0.3343, 0.0012, 0.5793], ["C", 0.1683, 0.1733, 0.5788], ["C", 0.3317, 0.4992, 0.5785], ["C", 0.5008, 0.8361, 0.5776], ["C", 0.4984, 0.3352, 0.5769], ["C", 0.6626, 0.6672, 0.5798], ["C", 0.8343, 0.0002, 0.5792], ["C", 0.6663, 0.1694, 0.5775], ["C", 0.8326, 0.5061, 0.5787], ["C", 0.9978, 0.8339, 0.5791], ["C", 0.9986, 0.3365, 0.5781], ["Si", 0.1662, 0.6666, 0.5371], ["Si", 0.3339, 0.0001, 0.5379], ["Si", 0.1669, 0.1683, 0.5377], ["Si", 0.333, 0.499, 0.5376], ["Si", 0.5006, 0.8342, 0.5374], ["Si", 0.4994, 0.3337, 0.5368], ["Si", 0.6658, 0.6667, 0.5381], ["Si", 0.8334, 0.9996, 0.5379], ["Si", 0.6662, 0.1668, 0.5372], ["Si", 0.8334, 0.5017, 0.5376], ["Si", 0.999, 0.833, 0.5379], ["Si", 0.0001, 0.334, 0.5374], ["C", 0.1667, 0.5, 0.5239], ["C", 0.3333, 0.8333, 0.5239], ["C", 0.1667, 1.0, 0.5239], ["C", 0.3333, 0.3333, 0.5239], ["C", 0.5, 0.6667, 0.5239], ["C", 0.5, 0.1667, 0.5239], ["C", 0.6667, 0.5, 0.5239], ["C", 0.8333, 0.8333, 0.5239], ["C", 0.6667, 1.0, 0.5239], ["C", 0.8333, 0.3333, 0.5239], ["C", 0.0, 0.6667, 0.5239], ["C", 0.0, 0.1667, 0.5239], ["Si", 0.1667, 0.5, 0.483], ["Si", 0.3333, 0.8333, 0.483], ["Si", 0.1667, 1.0, 0.483], ["Si", 0.3333, 0.3333, 0.483], ["Si", 0.5, 0.6667, 0.483], ["Si", 0.5, 0.1667, 0.483], ["Si", 0.6667, 0.5, 0.483], ["Si", 0.8333, 0.8333, 0.483], ["Si", 0.6667, 1.0, 0.483], ["Si", 0.8333, 0.3333, 0.483], ["Si", 0.0, 0.6667, 0.483], ["Si", 0.0, 0.1667, 0.483], ["C", 0.1667, 0.6667, 0.4694], ["C", 0.3333, 0.0, 0.4694], ["C", 0.1667, 0.1667, 0.4694], ["C", 0.3333, 0.5, 0.4694], ["C", 0.5, 0.8333, 0.4694], ["C", 0.5, 0.3333, 0.4694], ["C", 0.6667, 0.6667, 0.4694], ["C", 0.8333, 0.0, 0.4694], ["C", 0.6667, 0.1667, 0.4694], ["C", 0.8333, 0.5, 0.4694], ["C", 0.0, 0.8333, 0.4694], ["C", 0.0, 0.3333, 0.4694], ["Si", 0.1667, 0.6667, 0.4287], ["Si", 0.3333, 0.0, 0.4287], ["Si", 0.1667, 0.1667, 0.4287], ["Si", 0.3333, 0.5, 0.4287], ["Si", 0.5, 0.8333, 0.4287], ["Si", 0.5, 0.3333, 0.4287], ["Si", 0.6667, 0.6667, 0.4287], ["Si", 0.8333, 0.0, 0.4287], ["Si", 0.6667, 0.1667, 0.4287], ["Si", 0.8333, 0.5, 0.4287], ["Si", 0.0, 0.8333, 0.4287], ["Si", 0.0, 0.3333, 0.4287], ["C", 1.0, 0.5, 0.4152], ["C", 0.1667, 0.8333, 0.4152], ["C", 0.0, 0.0, 0.4152], ["C", 0.1667, 0.3333, 0.4152], ["C", 0.3333, 0.6667, 0.4152], ["C", 0.3333, 0.1667, 0.4152], ["C", 0.5, 0.5, 0.4152], ["C", 0.6667, 0.8333, 0.4152], ["C", 0.5, 1.0, 0.4152], ["C", 0.6667, 0.3333, 0.4152], ["C", 0.8333, 0.6667, 0.4152], ["C", 0.8333, 0.1667, 0.4152], ["Si", 1.0, 0.5, 0.3743], ["Si", 0.1667, 0.8333, 0.3743], ["Si", 0.0, 0.0, 0.3743], ["Si", 0.1667, 0.3333, 0.3743], ["Si", 0.3333, 0.6667, 0.3743], ["Si", 0.3333, 0.1667, 0.3743], ["Si", 0.5, 0.5, 0.3743], ["Si", 0.6667, 0.8333, 0.3743], ["Si", 0.5, 1.0, 0.3743], ["Si", 0.6667, 0.3333, 0.3743], ["Si", 0.8333, 0.6667, 0.3743], ["Si", 0.8333, 0.1667, 0.3743], ["C", 0.1667, 0.6667, 0.3607], ["C", 0.3333, 0.0, 0.3607], ["C", 0.1667, 0.1667, 0.3607], ["C", 0.3333, 0.5, 0.3607], ["C", 0.5, 0.8333, 0.3607], ["C", 0.5, 0.3333, 0.3607], ["C", 0.6667, 0.6667, 0.3607], ["C", 0.8333, 0.0, 0.3607], ["C", 0.6667, 0.1667, 0.3607], ["C", 0.8333, 0.5, 0.3607], ["C", 0.0, 0.8333, 0.3607], ["C", 0.0, 0.3333, 0.3607], ["H", 0.1667, 0.6667, 0.3376], ["H", 0.3333, 0.0, 0.3376], ["H", 0.1667, 0.1667, 0.3376], ["H", 0.3333, 0.5, 0.3376], ["H", 0.5, 0.8333, 0.3376], ["H", 0.5, 0.3333, 0.3376], ["H", 0.6667, 0.6667, 0.3376], ["H", 0.8333, 0.0, 0.3376], ["H", 0.6667, 0.1667, 0.3376], ["H", 0.8333, 0.5, 0.3376], ["H", 0.0, 0.8333, 0.3376], ["H", 0.0, 0.3333, 0.3376], ["Si", 0.9968, 0.4996, 0.0002], ["Si", 0.1638, 0.8344, 0.0002], ["Si", 0.9977, 0.0049, 0.9989], ["Si", 0.1621, 0.3315, 0.9996], ["Si", 0.3314, 0.6666, 0.9994], ["Si", 0.3341, 0.1688, 0.0005], ["Si", 0.4984, 0.5001, 0.0016], ["Si", 0.6631, 0.8312, 0.0007], ["Si", 0.4995, 0.0008, 0.0005], ["Si", 0.6641, 0.3297, 0.9996], ["Si", 0.8266, 0.6667, 0.9995], ["Si", 0.8258, 0.1658, 0.0002], ["C", 0.1646, 0.6669, 0.0137], ["C", 0.3316, 0.0002, 0.0132], ["C", 0.1656, 0.167, 0.0134], ["C", 0.3291, 0.4985, 0.013], ["C", 0.4973, 0.8328, 0.0133], ["C", 0.5, 0.3336, 0.0137], ["C", 0.6641, 0.6668, 0.0153], ["C", 0.8303, 0.0005, 0.013], ["C", 0.6634, 0.1664, 0.0151], ["C", 0.8298, 0.5001, 0.0125], ["C", 0.996, 0.8353, 0.0121], ["C", 0.9959, 0.3318, 0.0131], ["Si", 0.1665, 0.6667, 0.0543], ["Si", 0.3331, 0.0, 0.0543], ["Si", 0.1664, 0.1666, 0.0543], ["Si", 0.3322, 0.4997, 0.0542], ["Si", 0.4994, 0.8331, 0.0543], ["Si", 0.5004, 0.3333, 0.0545], ["Si", 0.6666, 0.6668, 0.055], ["Si", 0.8329, 0.0001, 0.0541], ["Si", 0.6663, 0.1667, 0.0549], ["Si", 0.8325, 0.5, 0.054], ["Si", 0.999, 0.8338, 0.0538], ["Si", 0.9993, 0.3331, 0.0542], ["C", 0.1667, 0.5, 0.0678], ["C", 0.3333, 0.8333, 0.0678], ["C", 0.1667, 1.0, 0.0678], ["C", 0.3333, 0.3333, 0.0678], ["C", 0.5, 0.6667, 0.0678], ["C", 0.5, 0.1667, 0.0678], ["C", 0.6667, 0.5, 0.0678], ["C", 0.8333, 0.8333, 0.0678], ["C", 0.6667, 1.0, 0.0678], ["C", 0.8333, 0.3333, 0.0678], ["C", 0.0, 0.6667, 0.0678], ["C", 0.0, 0.1667, 0.0678], ["Si", 0.1667, 0.5, 0.1087], ["Si", 0.3333, 0.8333, 0.1087], ["Si", 0.1667, 1.0, 0.1087], ["Si", 0.3333, 0.3333, 0.1087], ["Si", 0.5, 0.6667, 0.1087], ["Si", 0.5, 0.1667, 0.1087], ["Si", 0.6667, 0.5, 0.1087], ["Si", 0.8333, 0.8333, 0.1087], ["Si", 0.6667, 1.0, 0.1087], ["Si", 0.8333, 0.3333, 0.1087], ["Si", 0.0, 0.6667, 0.1087], ["Si", 0.0, 0.1667, 0.1087], ["C", 0.1667, 0.6667, 0.1224], ["C", 0.3333, 0.0, 0.1224], ["C", 0.1667, 0.1667, 0.1224], ["C", 0.3333, 0.5, 0.1224], ["C", 0.5, 0.8333, 0.1224], ["C", 0.5, 0.3333, 0.1224], ["C", 0.6667, 0.6667, 0.1224], ["C", 0.8333, 0.0, 0.1224], ["C", 0.6667, 0.1667, 0.1224], ["C", 0.8333, 0.5, 0.1224], ["C", 0.0, 0.8333, 0.1224], ["C", 0.0, 0.3333, 0.1224], ["Si", 0.1667, 0.6667, 0.1631], ["Si", 0.3333, 0.0, 0.1631], ["Si", 0.1667, 0.1667, 0.1631], ["Si", 0.3333, 0.5, 0.1631], ["Si", 0.5, 0.8333, 0.1631], ["Si", 0.5, 0.3333, 0.1631], ["Si", 0.6667, 0.6667, 0.1631], ["Si", 0.8333, 0.0, 0.1631], ["Si", 0.6667, 0.1667, 0.1631], ["Si", 0.8333, 0.5, 0.1631], ["Si", 0.0, 0.8333, 0.1631], ["Si", 0.0, 0.3333, 0.1631], ["C", 1.0, 0.5, 0.1766], ["C", 0.1667, 0.8333, 0.1766], ["C", 0.0, 0.0, 0.1766], ["C", 0.1667, 0.3333, 0.1766], ["C", 0.3333, 0.6667, 0.1766], ["C", 0.3333, 0.1667, 0.1766], ["C", 0.5, 0.5, 0.1766], ["C", 0.6667, 0.8333, 0.1766], ["C", 0.5, 1.0, 0.1766], ["C", 0.6667, 0.3333, 0.1766], ["C", 0.8333, 0.6667, 0.1766], ["C", 0.8333, 0.1667, 0.1766], ["Si", 1.0, 0.5, 0.2175], ["Si", 0.1667, 0.8333, 0.2175], ["Si", 0.0, 0.0, 0.2175], ["Si", 0.1667, 0.3333, 0.2175], ["Si", 0.3333, 0.6667, 0.2175], ["Si", 0.3333, 0.1667, 0.2175], ["Si", 0.5, 0.5, 0.2175], ["Si", 0.6667, 0.8333, 0.2175], ["Si", 0.5, 1.0, 0.2175], ["Si", 0.6667, 0.3333, 0.2175], ["Si", 0.8333, 0.6667, 0.2175], ["Si", 0.8333, 0.1667, 0.2175], ["C", 0.1667, 0.6667, 0.2311], ["C", 0.3333, 0.0, 0.2311], ["C", 0.1667, 0.1667, 0.2311], ["C", 0.3333, 0.5, 0.2311], ["C", 0.5, 0.8333, 0.2311], ["C", 0.5, 0.3333, 0.2311], ["C", 0.6667, 0.6667, 0.2311], ["C", 0.8333, 0.0, 0.2311], ["C", 0.6667, 0.1667, 0.2311], ["C", 0.8333, 0.5, 0.2311], ["C", 0.0, 0.8333, 0.2311], ["C", 0.0, 0.3333, 0.2311], ["H", 0.1667, 0.6667, 0.2542], ["H", 0.3333, 0.0, 0.2542], ["H", 0.1667, 0.1667, 0.2542], ["H", 0.3333, 0.5, 0.2542], ["H", 0.5, 0.8333, 0.2542], ["H", 0.5, 0.3333, 0.2542], ["H", 0.6667, 0.6667, 0.2542], ["H", 0.8333, 0.0, 0.2542], ["H", 0.6667, 0.1667, 0.2542], ["H", 0.8333, 0.5, 0.2542], ["H", 0.0, 0.8333, 0.2542], ["H", 0.0, 0.3333, 0.2542], ["O", 0.7895, 0.4106, 0.8194], ["Si", 0.1706, 0.2717, 0.6977], ["Si", 0.3121, 0.4867, 0.8598], ["O", 0.1994, 0.3508, 0.8388], ["Si", 0.8269, 0.693, 0.6654], ["O", 0.5324, 0.0064, 0.6273], ["O", 0.2141, 0.4376, 0.8889], ["O", 0.6523, 0.3437, 0.8701], ["O", 0.8704, 0.4416, 0.7654], ["O", 0.5069, 0.0329, 0.6815], ["O", 0.149, 0.3536, 0.6293], ["Si", 0.7358, 0.4069, 0.786], ["O", 0.8695, 0.8998, 0.7824], ["O", 0.6231, 0.1434, 0.8399], ["Si", 0.3182, 0.4231, 0.7508], ["Hf", 0.0289, 0.2616, 0.8794], ["Hf", 0.4932, 0.1402, 0.8866], ["O", 0.6038, 0.2393, 0.7202], ["O", 0.803, 0.1624, 0.9649], ["Si", 0.967, 0.745, 0.827], ["O", 0.9043, 0.8806, 0.7225], ["O", 0.0937, 0.6581, 0.9048], ["O", 0.0299, 0.2798, 0.6893], ["O", 0.1923, 0.172, 0.9219], ["O", 0.4612, 0.8815, 0.8356], ["Hf", 0.3336, 0.5638, 0.6596], ["O", 0.7082, 0.6986, 0.6863], ["O", 0.3246, 0.6673, 0.9641], ["O", 0.4719, 0.5089, 0.8636], ["O", 0.4099, 0.8837, 0.7296], ["O", 0.3329, 0.6627, 0.6242], ["O", 0.1428, 0.5388, 0.6711], ["O", 0.7544, 0.2346, 0.6724], ["Si", 0.7524, 0.3116, 0.8474], ["O", 0.7461, 0.9903, 0.8317], ["O", 0.0475, 0.0209, 0.6265], ["O", 0.7991, 0.6658, 0.9642], ["O", 0.8244, 0.6122, 0.894], ["O", 0.3347, 0.5815, 0.7465], ["O", 0.4178, 0.7589, 0.6785], ["Si", 0.6592, 0.1585, 0.9502], ["O", 0.3089, 0.0963, 0.8643], ["Si", 0.5013, 0.3261, 0.6396], ["Hf", 0.6106, 0.5005, 0.8912], ["Hf", 0.1006, 0.8966, 0.7197], ["O", 0.5274, 0.2969, 0.6725], ["O", 0.1475, 0.316, 0.9642], ["O", 0.584, 0.2574, 0.7812], ["Si", 0.6497, 0.6621, 0.9526], ["O", 0.1052, 0.4663, 0.7969], ["O", 0.658, 0.809, 0.9654], ["O", 0.0406, 0.0892, 0.863], ["Si", 0.6052, 0.2113, 0.6866], ["O", 0.8796, 0.0333, 0.6637], ["O", 0.084, 0.7298, 0.739], ["Hf", 0.1592, 0.6689, 0.9446], ["O", 0.8881, 0.5882, 0.6752], ["O", 0.1403, 0.1102, 0.6849], ["O", 0.5872, 0.9779, 0.786], ["O", 0.4752, 0.3012, 0.9116], ["Si", 0.993, 0.7003, 0.8864], ["O", 0.2243, 0.8451, 0.6881], ["Hf", 0.47, 0.7954, 0.7592], ["Si", 0.3864, 0.7293, 0.8181], ["O", 0.8133, 0.6779, 0.63], ["O", 0.811, 0.74, 0.828], ["O", 0.1596, 0.8165, 0.6261], ["O", 0.3559, 0.1889, 0.6266], ["O", 0.308, 0.619, 0.844], ["O", 0.9684, 0.1907, 0.9186], ["O", 0.2643, 0.0588, 0.7393], ["Si", 0.0146, 0.0129, 0.6606], ["O", 0.3155, 0.3978, 0.6825], ["O", 0.457, 0.4058, 0.7429], ["O", 0.9898, 0.5042, 0.6271], ["O", 0.3499, 0.0369, 0.9182], ["O", 0.5093, 0.7011, 0.8012], ["O", 0.6491, 0.3463, 0.6247], ["Si", 0.6103, 0.0049, 0.8205], ["O", 0.6594, 0.8408, 0.6285], ["O", 0.0038, 0.6663, 0.8524], ["O", 0.0022, 0.5073, 0.9648], ["O", 0.0003, 0.0311, 0.9635], ["Hf", 0.9248, 0.9995, 0.8189], ["O", 0.6396, 0.7575, 0.7448], ["Si", 0.1501, 0.3495, 0.8045], ["O", 0.0179, 0.1879, 0.8017], ["Hf", 0.46, 0.2255, 0.7476], ["O", 0.6615, 0.3037, 0.9643], ["O", 0.4865, 0.4715, 0.6293], ["O", 0.5191, 0.0179, 0.9653], ["Hf", 0.0885, 0.6844, 0.6588], ["O", 0.0779, 0.9252, 0.8318], ["Hf", 0.0708, 0.6031, 0.7723], ["Si", 0.0691, 0.175, 0.9428], ["O", 0.005, 0.7043, 0.7969], ["O", 0.3016, 0.7418, 0.7897], ["O", 0.1616, 0.8295, 0.9649], ["Hf", 0.9644, 0.3287, 0.6545], ["O", 0.6762, 0.9186, 0.6996], ["O", 0.2862, 0.3739, 0.7847], ["O", 0.6965, 0.5346, 0.7821], ["O", 0.8323, 0.1716, 0.6256], ["Hf", 0.6984, 0.7119, 0.7879], ["Si", 0.3894, 0.8757, 0.6954], ["Si", 0.3376, 0.1702, 0.9311], ["O", 0.514, 0.5154, 0.9666], ["Hf", 0.6738, 0.991, 0.6573], ["O", 0.1859, 0.2927, 0.7323], ["Si", 0.7362, 0.821, 0.7136], ["Si", 0.1361, 0.005, 0.8644], ["O", 0.3465, 0.1815, 0.9655], ["O", 0.9865, 0.8493, 0.6702], ["O", 0.0615, 0.8768, 0.8881], ["O", 0.8887, 0.3094, 0.8621], ["O", 0.6163, 0.6417, 0.919], ["O", 0.6431, 0.1499, 0.9157]]}, "structure_after_r2scan": {"lattice_angstrom": [[9.228, 5.328, 0.0], [-9.228, 5.328, 0.0], [0.0, 0.0, 46.307]], "sites_fractional": [["Si", 0.999, 0.4988, 0.5914], ["Si", 0.1668, 0.8332, 0.5908], ["Si", 0.0074, 0.0045, 0.5914], ["Si", 0.165, 0.335, 0.5933], ["Si", 0.3313, 0.669, 0.5906], ["Si", 0.335, 0.167, 0.5909], ["Si", 0.4987, 0.4965, 0.5918], ["Si", 0.6672, 0.8346, 0.5929], ["Si", 0.5062, 0.0007, 0.5931], ["Si", 0.667, 0.3349, 0.5896], ["Si", 0.8328, 0.6685, 0.5937], ["Si", 0.8326, 0.1681, 0.5901], ["C", 0.1646, 0.6658, 0.5772], ["C", 0.336, 0.0003, 0.5791], ["C", 0.1702, 0.1716, 0.5782], ["C", 0.3338, 0.5002, 0.5793], ["C", 0.5011, 0.8331, 0.5782], ["C", 0.4996, 0.3341, 0.5769], ["C", 0.6655, 0.6657, 0.58], ["C", 0.8357, 0.0001, 0.5788], ["C", 0.6668, 0.1683, 0.5773], ["C", 0.8345, 0.5035, 0.5787], ["C", 0.9986, 0.8334, 0.5786], ["C", 0.0009, 0.3341, 0.5779], ["Si", 0.166, 0.6663, 0.5371], ["Si", 0.3343, 1.0, 0.5378], ["Si", 0.1673, 0.1681, 0.5375], ["Si", 0.3334, 0.4995, 0.5378], ["Si", 0.5003, 0.8335, 0.5377], ["Si", 0.4996, 0.3336, 0.5368], ["Si", 0.6662, 0.6663, 0.5381], ["Si", 0.8336, 0.9996, 0.5377], ["Si", 0.6662, 0.1666, 0.5371], ["Si", 0.834, 0.5012, 0.5376], ["Si", 0.999, 0.8327, 0.5377], ["Si", 0.0005, 0.3335, 0.5374], ["C", 0.1667, 0.5, 0.5239], ["C", 0.3333, 0.8333, 0.5239], ["C", 0.1667, 1.0, 0.5239], ["C", 0.3333, 0.3333, 0.5239], ["C", 0.5, 0.6667, 0.5239], ["C", 0.5, 0.1667, 0.5239], ["C", 0.6667, 0.5, 0.5239], ["C", 0.8333, 0.8333, 0.5239], ["C", 0.6667, 1.0, 0.5239], ["C", 0.8333, 0.3333, 0.5239], ["C", 0.0, 0.6667, 0.5239], ["C", 0.0, 0.1667, 0.5239], ["Si", 0.1667, 0.5, 0.483], ["Si", 0.3333, 0.8333, 0.483], ["Si", 0.1667, 1.0, 0.483], ["Si", 0.3333, 0.3333, 0.483], ["Si", 0.5, 0.6667, 0.483], ["Si", 0.5, 0.1667, 0.483], ["Si", 0.6667, 0.5, 0.483], ["Si", 0.8333, 0.8333, 0.483], ["Si", 0.6667, 1.0, 0.483], ["Si", 0.8333, 0.3333, 0.483], ["Si", 0.0, 0.6667, 0.483], ["Si", 0.0, 0.1667, 0.483], ["C", 0.1667, 0.6667, 0.4694], ["C", 0.3333, 0.0, 0.4694], ["C", 0.1667, 0.1667, 0.4694], ["C", 0.3333, 0.5, 0.4694], ["C", 0.5, 0.8333, 0.4694], ["C", 0.5, 0.3333, 0.4694], ["C", 0.6667, 0.6667, 0.4694], ["C", 0.8333, 0.0, 0.4694], ["C", 0.6667, 0.1667, 0.4694], ["C", 0.8333, 0.5, 0.4694], ["C", 0.0, 0.8333, 0.4694], ["C", 0.0, 0.3333, 0.4694], ["Si", 0.1667, 0.6667, 0.4287], ["Si", 0.3333, 0.0, 0.4287], ["Si", 0.1667, 0.1667, 0.4287], ["Si", 0.3333, 0.5, 0.4287], ["Si", 0.5, 0.8333, 0.4287], ["Si", 0.5, 0.3333, 0.4287], ["Si", 0.6667, 0.6667, 0.4287], ["Si", 0.8333, 0.0, 0.4287], ["Si", 0.6667, 0.1667, 0.4287], ["Si", 0.8333, 0.5, 0.4287], ["Si", 0.0, 0.8333, 0.4287], ["Si", 0.0, 0.3333, 0.4287], ["C", 1.0, 0.5, 0.4152], ["C", 0.1667, 0.8333, 0.4152], ["C", 0.0, 0.0, 0.4152], ["C", 0.1667, 0.3333, 0.4152], ["C", 0.3333, 0.6667, 0.4152], ["C", 0.3333, 0.1667, 0.4152], ["C", 0.5, 0.5, 0.4152], ["C", 0.6667, 0.8333, 0.4152], ["C", 0.5, 1.0, 0.4152], ["C", 0.6667, 0.3333, 0.4152], ["C", 0.8333, 0.6667, 0.4152], ["C", 0.8333, 0.1667, 0.4152], ["Si", 1.0, 0.5, 0.3743], ["Si", 0.1667, 0.8333, 0.3743], ["Si", 0.0, 0.0, 0.3743], ["Si", 0.1667, 0.3333, 0.3743], ["Si", 0.3333, 0.6667, 0.3743], ["Si", 0.3333, 0.1667, 0.3743], ["Si", 0.5, 0.5, 0.3743], ["Si", 0.6667, 0.8333, 0.3743], ["Si", 0.5, 1.0, 0.3743], ["Si", 0.6667, 0.3333, 0.3743], ["Si", 0.8333, 0.6667, 0.3743], ["Si", 0.8333, 0.1667, 0.3743], ["C", 0.1667, 0.6667, 0.3607], ["C", 0.3333, 0.0, 0.3607], ["C", 0.1667, 0.1667, 0.3607], ["C", 0.3333, 0.5, 0.3607], ["C", 0.5, 0.8333, 0.3607], ["C", 0.5, 0.3333, 0.3607], ["C", 0.6667, 0.6667, 0.3607], ["C", 0.8333, 0.0, 0.3607], ["C", 0.6667, 0.1667, 0.3607], ["C", 0.8333, 0.5, 0.3607], ["C", 0.0, 0.8333, 0.3607], ["C", 0.0, 0.3333, 0.3607], ["H", 0.1667, 0.6667, 0.3376], ["H", 0.3333, 0.0, 0.3376], ["H", 0.1667, 0.1667, 0.3376], ["H", 0.3333, 0.5, 0.3376], ["H", 0.5, 0.8333, 0.3376], ["H", 0.5, 0.3333, 0.3376], ["H", 0.6667, 0.6667, 0.3376], ["H", 0.8333, 0.0, 0.3376], ["H", 0.6667, 0.1667, 0.3376], ["H", 0.8333, 0.5, 0.3376], ["H", 0.0, 0.8333, 0.3376], ["H", 0.0, 0.3333, 0.3376], ["Si", 0.9983, 0.4984, 0.0002], ["Si", 0.1649, 0.8332, 0.0002], ["Si", 0.9993, 0.0028, 0.999], ["Si", 0.1634, 0.3292, 0.9994], ["Si", 0.3332, 0.6653, 0.9997], ["Si", 0.3358, 0.1671, 0.0006], ["Si", 0.4995, 0.4987, 0.0015], ["Si", 0.6646, 0.8295, 0.0004], ["Si", 0.5012, 0.9993, 0.0008], ["Si", 0.6658, 0.3282, 0.9997], ["Si", 0.8283, 0.6649, 0.9998], ["Si", 0.8286, 0.1645, 0.0005], ["C", 0.1659, 0.666, 0.0138], ["C", 0.333, 0.999, 0.0132], ["C", 0.1673, 0.1655, 0.0134], ["C", 0.3302, 0.4967, 0.0129], ["C", 0.4991, 0.8315, 0.0133], ["C", 0.5014, 0.3326, 0.0136], ["C", 0.6652, 0.6654, 0.0152], ["C", 0.8317, 0.9987, 0.0129], ["C", 0.6653, 0.1652, 0.0151], ["C", 0.8312, 0.4986, 0.0126], ["C", 0.9973, 0.8337, 0.0122], ["C", 0.9981, 0.3311, 0.0131], ["Si", 0.1667, 0.6665, 0.0543], ["Si", 0.3333, 0.9997, 0.0543], ["Si", 0.1667, 0.1664, 0.0542], ["Si", 0.3323, 0.4992, 0.0541], ["Si", 0.4998, 0.8329, 0.0543], ["Si", 0.5007, 0.3332, 0.0544], ["Si", 0.6666, 0.6666, 0.055], ["Si", 0.8329, 0.9996, 0.0541], ["Si", 0.6665, 0.1665, 0.0549], ["Si", 0.8326, 0.4996, 0.054], ["Si", 0.9992, 0.8335, 0.0538], ["Si", 0.9996, 0.3329, 0.0541], ["C", 0.1667, 0.5, 0.0678], ["C", 0.3333, 0.8333, 0.0678], ["C", 0.1667, 1.0, 0.0678], ["C", 0.3333, 0.3333, 0.0678], ["C", 0.5, 0.6667, 0.0678], ["C", 0.5, 0.1667, 0.0678], ["C", 0.6667, 0.5, 0.0678], ["C", 0.8333, 0.8333, 0.0678], ["C", 0.6667, 1.0, 0.0678], ["C", 0.8333, 0.3333, 0.0678], ["C", 0.0, 0.6667, 0.0678], ["C", 0.0, 0.1667, 0.0678], ["Si", 0.1667, 0.5, 0.1087], ["Si", 0.3333, 0.8333, 0.1087], ["Si", 0.1667, 1.0, 0.1087], ["Si", 0.3333, 0.3333, 0.1087], ["Si", 0.5, 0.6667, 0.1087], ["Si", 0.5, 0.1667, 0.1087], ["Si", 0.6667, 0.5, 0.1087], ["Si", 0.8333, 0.8333, 0.1087], ["Si", 0.6667, 1.0, 0.1087], ["Si", 0.8333, 0.3333, 0.1087], ["Si", 0.0, 0.6667, 0.1087], ["Si", 0.0, 0.1667, 0.1087], ["C", 0.1667, 0.6667, 0.1224], ["C", 0.3333, 0.0, 0.1224], ["C", 0.1667, 0.1667, 0.1224], ["C", 0.3333, 0.5, 0.1224], ["C", 0.5, 0.8333, 0.1224], ["C", 0.5, 0.3333, 0.1224], ["C", 0.6667, 0.6667, 0.1224], ["C", 0.8333, 0.0, 0.1224], ["C", 0.6667, 0.1667, 0.1224], ["C", 0.8333, 0.5, 0.1224], ["C", 0.0, 0.8333, 0.1224], ["C", 0.0, 0.3333, 0.1224], ["Si", 0.1667, 0.6667, 0.1631], ["Si", 0.3333, 0.0, 0.1631], ["Si", 0.1667, 0.1667, 0.1631], ["Si", 0.3333, 0.5, 0.1631], ["Si", 0.5, 0.8333, 0.1631], ["Si", 0.5, 0.3333, 0.1631], ["Si", 0.6667, 0.6667, 0.1631], ["Si", 0.8333, 0.0, 0.1631], ["Si", 0.6667, 0.1667, 0.1631], ["Si", 0.8333, 0.5, 0.1631], ["Si", 0.0, 0.8333, 0.1631], ["Si", 0.0, 0.3333, 0.1631], ["C", 1.0, 0.5, 0.1766], ["C", 0.1667, 0.8333, 0.1766], ["C", 0.0, 0.0, 0.1766], ["C", 0.1667, 0.3333, 0.1766], ["C", 0.3333, 0.6667, 0.1766], ["C", 0.3333, 0.1667, 0.1766], ["C", 0.5, 0.5, 0.1766], ["C", 0.6667, 0.8333, 0.1766], ["C", 0.5, 1.0, 0.1766], ["C", 0.6667, 0.3333, 0.1766], ["C", 0.8333, 0.6667, 0.1766], ["C", 0.8333, 0.1667, 0.1766], ["Si", 1.0, 0.5, 0.2175], ["Si", 0.1667, 0.8333, 0.2175], ["Si", 0.0, 0.0, 0.2175], ["Si", 0.1667, 0.3333, 0.2175], ["Si", 0.3333, 0.6667, 0.2175], ["Si", 0.3333, 0.1667, 0.2175], ["Si", 0.5, 0.5, 0.2175], ["Si", 0.6667, 0.8333, 0.2175], ["Si", 0.5, 1.0, 0.2175], ["Si", 0.6667, 0.3333, 0.2175], ["Si", 0.8333, 0.6667, 0.2175], ["Si", 0.8333, 0.1667, 0.2175], ["C", 0.1667, 0.6667, 0.2311], ["C", 0.3333, 0.0, 0.2311], ["C", 0.1667, 0.1667, 0.2311], ["C", 0.3333, 0.5, 0.2311], ["C", 0.5, 0.8333, 0.2311], ["C", 0.5, 0.3333, 0.2311], ["C", 0.6667, 0.6667, 0.2311], ["C", 0.8333, 0.0, 0.2311], ["C", 0.6667, 0.1667, 0.2311], ["C", 0.8333, 0.5, 0.2311], ["C", 0.0, 0.8333, 0.2311], ["C", 0.0, 0.3333, 0.2311], ["H", 0.1667, 0.6667, 0.2542], ["H", 0.3333, 0.0, 0.2542], ["H", 0.1667, 0.1667, 0.2542], ["H", 0.3333, 0.5, 0.2542], ["H", 0.5, 0.8333, 0.2542], ["H", 0.5, 0.3333, 0.2542], ["H", 0.6667, 0.6667, 0.2542], ["H", 0.8333, 0.0, 0.2542], ["H", 0.6667, 0.1667, 0.2542], ["H", 0.8333, 0.5, 0.2542], ["H", 0.0, 0.8333, 0.2542], ["H", 0.0, 0.3333, 0.2542], ["O", 0.7997, 0.3924, 0.8187], ["Si", 0.1829, 0.2724, 0.6995], ["Si", 0.327, 0.4676, 0.8595], ["O", 0.2204, 0.3301, 0.8384], ["Si", 0.8539, 0.6957, 0.6642], ["O", 0.5351, 0.0017, 0.6273], ["O", 0.2238, 0.4193, 0.8877], ["O", 0.6631, 0.3309, 0.8699], ["O", 0.8929, 0.4144, 0.7656], ["O", 0.5249, 0.0252, 0.6818], ["O", 0.1586, 0.3455, 0.6292], ["Si", 0.7549, 0.3864, 0.7844], ["O", 0.8791, 0.8843, 0.7803], ["O", 0.6331, 0.1276, 0.8398], ["Si", 0.3438, 0.4158, 0.7509], ["Hf", 0.0388, 0.2433, 0.8783], ["Hf", 0.5031, 0.1298, 0.8871], ["O", 0.6109, 0.2295, 0.7201], ["O", 0.8085, 0.1607, 0.9651], ["Si", 0.9844, 0.7244, 0.8256], ["O", 0.9158, 0.8475, 0.7235], ["O", 0.1084, 0.6459, 0.9046], ["O", 0.0433, 0.2873, 0.6947], ["O", 0.199, 0.1648, 0.922], ["O", 0.4919, 0.8614, 0.8359], ["Hf", 0.3519, 0.5525, 0.6576], ["O", 0.7227, 0.6713, 0.6859], ["O", 0.3275, 0.6655, 0.9643], ["O", 0.4874, 0.4928, 0.864], ["O", 0.4309, 0.8699, 0.7285], ["O", 0.3141, 0.6627, 0.6256], ["O", 0.1619, 0.5211, 0.6705], ["O", 0.7665, 0.2376, 0.673], ["Si", 0.762, 0.2963, 0.8472], ["O", 0.7791, 0.9984, 0.8303], ["O", 0.0483, 0.0208, 0.6256], ["O", 0.8017, 0.6624, 0.9645], ["O", 0.8379, 0.5983, 0.895], ["O", 0.3506, 0.5698, 0.747], ["O", 0.4347, 0.7501, 0.677], ["Si", 0.6645, 0.1553, 0.9509], ["O", 0.3207, 0.0813, 0.8636], ["Si", 0.5034, 0.3199, 0.6398], ["Hf", 0.6245, 0.4892, 0.8923], ["Hf", 0.1137, 0.8684, 0.7189], ["O", 0.5285, 0.2833, 0.6724], ["O", 0.1498, 0.3105, 0.9639], ["O", 0.5982, 0.2413, 0.7799], ["Si", 0.6538, 0.6588, 0.9525], ["O", 0.1267, 0.4387, 0.7959], ["O", 0.6602, 0.8053, 0.9651], ["O", 0.0516, 0.0703, 0.8619], ["Si", 0.6141, 0.2053, 0.6864], ["O", 0.9109, 0.0811, 0.6617], ["O", 0.1079, 0.7091, 0.739], ["Hf", 0.164, 0.6675, 0.9453], ["O", 0.9416, 0.6162, 0.6746], ["O", 0.1553, 0.1205, 0.6833], ["O", 0.6039, 0.9646, 0.7859], ["O", 0.4833, 0.2924, 0.9119], ["Si", 0.005, 0.6841, 0.886], ["O", 0.2423, 0.8353, 0.6868], ["Hf", 0.4905, 0.7857, 0.7586], ["Si", 0.413, 0.7122, 0.8176], ["O", 0.8224, 0.6697, 0.6296], ["O", 0.8299, 0.7224, 0.8246], ["O", 0.1602, 0.8212, 0.6256], ["O", 0.3579, 0.1859, 0.6264], ["O", 0.3273, 0.5997, 0.8427], ["O", 0.9752, 0.1801, 0.9176], ["O", 0.2766, 0.0367, 0.7375], ["Si", 0.0268, 0.0275, 0.6597], ["O", 0.3293, 0.3999, 0.6843], ["O", 0.4827, 0.4013, 0.7418], ["O", 0.9973, 0.4933, 0.6271], ["O", 0.3572, 0.0301, 0.9185], ["O", 0.5358, 0.6866, 0.8002], ["O", 0.6508, 0.3442, 0.6246], ["Si", 0.632, 0.9944, 0.8203], ["O", 0.6715, 0.841, 0.6283], ["O", 0.0113, 0.6449, 0.8523], ["O", 0.0052, 0.5067, 0.9649], ["O", 0.0038, 0.0261, 0.9636], ["Hf", 0.9424, 0.9794, 0.8169], ["O", 0.6519, 0.7424, 0.7423], ["Si", 0.1799, 0.3285, 0.8037], ["O", 0.0611, 0.1626, 0.7989], ["Hf", 0.4672, 0.2113, 0.7474], ["O", 0.6651, 0.3007, 0.9643], ["O", 0.4871, 0.4678, 0.6298], ["O", 0.5236, 0.0151, 0.9656], ["Hf", 0.1276, 0.6745, 0.6541], ["O", 0.0942, 0.9052, 0.8309], ["Hf", 0.0931, 0.5774, 0.7716], ["Si", 0.0751, 0.1688, 0.9427], ["O", 0.033, 0.682, 0.7968], ["O", 0.3245, 0.725, 0.79], ["O", 0.1625, 0.8274, 0.9649], ["Hf", 0.977, 0.3133, 0.6565], ["O", 0.7102, 0.905, 0.695], ["O", 0.3243, 0.3675, 0.7851], ["O", 0.7297, 0.5217, 0.7784], ["O", 0.8288, 0.1733, 0.625], ["Hf", 0.7162, 0.6911, 0.784], ["Si", 0.4057, 0.8649, 0.6944], ["Si", 0.3442, 0.1631, 0.9313], ["O", 0.516, 0.5142, 0.9664], ["Hf", 0.6865, 0.9939, 0.6554], ["O", 0.2091, 0.2808, 0.734], ["Si", 0.7537, 0.7992, 0.7115], ["Si", 0.1479, 0.9878, 0.8633], ["O", 0.3509, 0.1778, 0.9656], ["O", 0.9824, 0.8649, 0.67], ["O", 0.0732, 0.8604, 0.887], ["O", 0.8989, 0.2942, 0.8617], ["O", 0.6275, 0.6344, 0.9186], ["O", 0.651, 0.1433, 0.9163]]}, "definitions": "The barrier for holes is the channel's valence edge less the insulator's, and that for electrons is the insulator's conduction edge less the channel's. By our own rule, the glass's valence edge passes over one filled level for every 20 anions, which in oxides usually puts it 0.2 to 0.7 eV under the highest, and with nitrogen can put it further. Its conduction edge passes over up to as many empty levels that are spread over fewer than ten atoms.", "run_times": ["r²SCAN and HSE06 on the channel's crystal (8 atoms): 8 s on 16 vCPUs (Intel Xeon).", "melt, quench and vibrations of the glass with PET-MAD, 6 runs (105 atoms): 2,410 to 2,754 s each on 4 vCPUs (AMD EPYC).", "r²SCAN relaxation of the glass in the DFT code, 6 runs (105 atoms): 123 to 707 s each on 16 vCPUs (AMD EPYC, Intel Xeon).", "levels of the glass in the DFT code, once with HSE06 and twice with dielectric-dependent PBE0, 6 runs (105 atoms): 325 to 522 s each on 16 vCPUs (AMD EPYC).", "melt and quench of the insulator on the channel with PET-MAD, 10 runs (285 atoms): 1,143 to 1,670 s each on 16 vCPUs (AMD EPYC).", "r²SCAN relaxation of the stack in the DFT code, 10 runs (381 atoms): 181 to 527 s each on 16 vCPUs (AMD EPYC, Intel Xeon)."]}